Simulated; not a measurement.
{"formula": "BaPd3Zn9", "space_group": "C2/m", "property": "orbital make-up of the electronic states", "method": {"name": "r²SCAN, with Löwdin's projections of the states", "program": "our DFT code", "known_error": "In our tests on 61 crystals, our DFT code and VASP agreed within 0.05 eV on a centre and 1 point on a share nine times in ten, but another choice of orbitals often changes a share by 10 to 60% of itself, and typically moves a centre by 0.1 eV, or by 0.3 for an early metal's d and 0.7 for a metal's p."}, "notes": ["Our DFT code projects the states on free atoms' orbitals, made orthogonal by Löwdin's method, and our own script averages over energy, so counts and shares are approximate.", "A shell's centre is the mean energy of the middle 80% of its filled states, over all its element's atoms, and its marks are the means around their 10% and 90% points. Its count includes its share of the bonds, so a formally empty shell has one too.", "In our tests against measurement (in arXiv:1505.05245 and arXiv:2007.11150), r²SCAN put the d states of Zn and Cd 1.6 to 3.2 eV too high.", "Energies are from the Fermi level, and states are counted down to −12 eV, or −17 for Ba 5p and Zn 3d. A shell may have gaps between its marks, so its centre is a mean and needn't be a level. Weight in a distant band can pull a mark far out, and the centre too.", "Densities of states are of both spins, and are converged to about 5%, except beside narrow peaks and in dips. Those at the Fermi level are averaged over about 0.1 eV, so beside a steep edge they take in its tail.", "The empty d shell of Ba is projected on for the shares, and not for the counts.", "The d shell of Ba is wide enough to take in part of the neighbours' states, so its weight at the Fermi level can be too high.", "These states are calculated without spin–orbit coupling, which would split Ba 5p."], "caution": "Some of these results are doubtful; see the notes after them.", "values": {"filled_shells": {"Ba 5p": {"electrons_per_atom": 6.0, "centre_eV": -13.44, "lower_mark_eV": -13.5, "upper_mark_eV": -12.5}, "Pd 4d": {"electrons_per_atom": 9.6, "centre_eV": -3.36, "lower_mark_eV": -5.1, "upper_mark_eV": -1.9}, "Zn 3d": {"electrons_per_atom": 10.0, "centre_eV": -7.55, "lower_mark_eV": -8.1, "upper_mark_eV": -7.1}}, "states_at_the_fermi_level_per_eV_per_atom": 0.4, "mean_states_per_eV_per_atom_in_ranges_from_the_fermi_level": {"−1.5 to 0 eV": 0.32, "−0.3 to 0 eV": 0.4, "0 to 0.3 eV": 0.42, "0 to 1.5 eV": 0.35}, "shares_at_the_fermi_level_percent": {"Ba 5d": 20, "Pd 4d": 12, "Zn 3d": 1, "the rest": 67}, "states_at_the_fermi_level_per_eV_per_atom_of_its_element": {"Ba 5d": 1.03, "Pd 4d": 0.2, "Zn 3d": 0.008}}, "structure": {"cell": {"a": 5.257, "b": 12.728, "c": 6.962, "beta": 110.62}, "sites": [["Ba", "2a", 0, 0, 0], ["Pd", "2c", 0, 0, 0.5], ["Pd", "4e", 0.25, 0.25, 0], ["Zn", "2d", 0, 0.5, 0.5], ["Zn", "8j", 0.1147, 0.3782, 0.2432], ["Zn", "8j", 0.1551, 0.1804, 0.352]], "relaxed_in": "r²SCAN", "starting_structure": "a calculated one from the Alexandria database"}, "ground_state": {"method": "r²SCAN", "program": "our DFT code", "energy_above_hull_meV_per_atom": 100, "magnetic_order": "none"}, "notes_on_the_results": {"notes": ["Within 1.5 eV of the Fermi level the density of states, per eV and atom and averaged over about 0.1 eV, is highest (0.45) at +0.50 eV. Within 1.5 eV of the Fermi level it is lowest (0.22) at +1.45 eV.", "The rest of the states lies in shells that aren't named, such as most elements' outer s, or in no orbital, as between the atoms. At the Fermi level it is so large that the named shells are a poor description. Most metals' empty p shells aren't projected on, so their neighbours' counts and shares take in part of that weight."]}, "run_times": {"this_property": ["Our DFT code, r²SCAN single point with density of states, 2 runs (13 atoms, 384 k-points, 1,960-point k-mesh for the density of states): 1.8 min each on 16 vCPUs (Intel Xeon).", "Of these, the runs added for the analysis of the shells (methods run: r²SCAN) used 29 vCPU-minutes.", "Of these, the runs added for the analysis of the Fermi level (methods run: r²SCAN) used 29 vCPU-minutes.", "A calculation may also rest on runs that weren't added for it."]}}